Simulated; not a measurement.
{"material": "amorphous SiO₂/largely crystalline HfO₂ with an oxide layer of Mg", "family": "dipole layers between amorphous silica and largely crystalline hafnia", "design": {"dopant": "Mg", "codopant": null, "share": 50}, "added_cations_1e14_per_cm2": {"Mg": 7.26}, "method": "Learned potentials made this structure. NEP89 quenched the two films, and PET-MAD relaxed them, and then, with every mass set to 25 u, melted the middle of the stack at 5000 K, held it at 3200 K for 4.5 ps, cooled it to 1400 K in 9 ps and then to 100 K, and relaxed it. r²SCAN at 500 eV (PAW, Γ point, dipole correction) then relaxed it for up to 12 steps, towards 0.12 eV/Å. Atoms tagged 0 stayed where the potentials put them, and those tagged 2 moved as one body. A threshold shift is the vacuum step of a blank, which is the same stack with a layer of HfO₂, less this stack's.", "check_against_measurements": "This method missed its check: for six elements, differences between mean shifts were 0.32 V off, where 0.25 was allowed and predicting no change gives 0.44. That supports a large change's direction, and not its size. The other quantities are unchecked.", "limits": "There is no silicon channel, gate metal or fixed charge, and the layer was put at the interface by hand. The potentials have no explicit long-range electrostatics. PET-MAD's energies favour large dipoles more than r²SCAN's do, so it probably exaggerates differences between layers. The slab's free faces can set its gap.", "note": "This is one small glass. Its step scatters by about 0.8 V from glass to glass, so only the mean of many is a prediction. A state's shares are as the DFT code divides it among the atoms, and another division would give other shares.", "caution": "Some of these results are doubtful; see the notes after them.", "zero_of_the_shifts": "The blank only adds HfO₂ to HfO₂, which should shift nothing, yet its vacuum step lies 0.26 ± 0.05 V from that of the stack with no layer, for an unknown cause. So the zero of these shifts is unsure by about that much, and those from the blank were mostly more negative than the measured ones.", "threshold_shift_of_all_cells_V": {"mean": -0.404, "standard_error": 0.085, "cells": 128, "mean_from_the_stack_with_no_layer": -0.139}, "r2SCAN": {"vacuum_step_hafnia_less_silica_eV": -1.476, "slab_gap_eV": 4.381, "highest_filled_state_shares": {"O": 0.94, "Si": 0.0, "Hf": 0.05, "Mg": 0.01}, "lowest_empty_state_shares": {"O": 0.49, "Si": 0.03, "Hf": 0.39, "Mg": 0.09}, "threshold_shift_V": -0.184, "largest_force_left_eV_per_angstrom": 0.052, "dopants": {"Mg": {"effective_coordination_number": 4.15, "oxygen_bond_angstrom": 2.015, "share_of_its_oxygens_on_Si": 0.48, "share_of_its_oxygens_on_Hf": 0.74}}, "Si_O_Si_bridges": 39, "oxygens_on_one_Si": 17, "O_O_bonds": 0}, "structure_from_the_learned_potentials": {"cell_angstrom": [10.5, 10.5, 28.0], "elements": "O O O O O O Si O O O O Si O Si O O O O O O Si Si O O O Si O O Si Si O O Si O O O Si Si O O O Si O Si O Si O O O O O Si Si Si O O Si Si O Si O Si O Si O O O Si O O O Si O Hf Hf O O Hf O Hf Hf O O Hf O O Hf O O O O O Hf Hf Hf O O O O O O Hf O Hf O O O Hf O Hf O Hf Hf Hf O O Hf O O O O O O Hf O O O O O O O O Hf O O O Hf Hf O O Hf Hf O O O O Mg Mg O Mg Mg O Mg Mg O Mg O O O Mg", "tags": "0111001010010010101010111001010000101100101101000110011100100100110111011222112211222222211111112221222212221112211111212111122211211221212221111111111111111111", "positions_angstrom": [[5.513, 0.102, 5.544], [9.675, 1.018, 10.002], [4.229, 9.894, 14.211], [6.294, 7.35, 10.436], [1.048, 9.253, 6.308], [4.401, 6.578, 8.432], [4.32, 3.654, 9.652], [0.268, 1.223, 5.503], [3.052, 1.025, 12.721], [9.171, 1.807, 7.489], [7.974, 6.078, 5.375], [3.689, 0.967, 14.244], [6.774, 4.021, 6.353], [9.333, 6.546, 8.117], [8.379, 1.098, 12.839], [2.059, 8.61, 8.622], [7.967, 8.82, 12.157], [5.366, 3.629, 8.435], [9.425, 6.408, 9.731], [2.837, 3.448, 8.995], [5.102, 7.712, 9.383], [8.251, 4.642, 6.154], [4.684, 4.64, 10.816], [10.232, 6.366, 12.285], [2.254, 1.693, 18.115], [6.03, 10.327, 8.558], [4.247, 4.987, 6.39], [6.284, 0.234, 10.087], [10.263, 1.562, 8.642], [2.471, 8.994, 10.174], [8.074, 7.434, 7.562], [4.642, 2.486, 6.136], [9.298, 1.867, 5.869], [9.106, 3.44, 5.432], [9.713, 9.636, 13.99], [2.879, 0.58, 6.043], [5.919, 1.534, 10.976], [3.643, 4.956, 15.823], [4.71, 0.629, 8.018], [7.489, 8.835, 5.448], [4.85, 1.905, 14.837], [4.408, 0.924, 6.428], [1.794, 8.545, 11.568], [2.874, 1.399, 11.168], [7.22, 0.104, 7.505], [6.798, 7.666, 11.955], [5.75, 8.758, 8.321], [9.016, 5.047, 7.543], [2.831, 7.26, 6.487], [1.774, 2.57, 11.108], [2.588, 0.136, 10.253], [1.318, 0.357, 6.424], [1.547, 7.996, 7.214], [1.47, 3.586, 9.848], [2.256, 4.423, 15.139], [1.131, 5.067, 10.388], [7.268, 7.373, 6.129], [4.265, 6.544, 6.81], [5.681, 1.17, 12.491], [5.257, 3.793, 6.822], [1.049, 0.831, 7.96], [5.675, 9.033, 14.31], [5.643, 7.14, 6.168], [7.098, 10.354, 5.893], [4.341, 2.063, 10.503], [4.0, 8.43, 10.307], [0.276, 7.023, 7.497], [8.339, 10.01, 13.243], [7.274, 6.204, 12.457], [0.252, 3.112, 8.961], [8.124, 0.929, 5.231], [10.158, 5.54, 10.908], [0.461, 9.514, 17.061], [0.362, 1.75, 22.338], [0.363, 7.005, 22.336], [5.615, 2.903, 22.76], [9.563, 3.879, 14.884], [5.752, 3.392, 17.041], [9.116, 8.154, 22.761], [9.113, 9.59, 21.232], [0.344, 0.494, 18.518], [8.888, 1.759, 18.318], [2.107, 8.152, 22.762], [7.362, 7.006, 22.341], [7.362, 0.5, 20.752], [3.862, 0.5, 20.75], [2.113, 4.339, 21.24], [5.613, 8.154, 22.769], [9.113, 5.712, 22.71], [5.514, 1.604, 18.012], [3.632, 3.94, 17.194], [3.438, 6.424, 16.482], [7.375, 5.804, 18.677], [2.134, 8.132, 16.896], [7.318, 0.44, 18.573], [9.213, 9.853, 19.125], [7.366, 3.227, 20.945], [3.862, 5.752, 20.754], [0.366, 5.743, 20.757], [8.972, 6.944, 18.424], [0.364, 3.217, 20.947], [3.862, 7.003, 22.341], [5.61, 0.462, 22.706], [2.111, 9.588, 21.231], [2.019, 9.942, 19.17], [0.362, 8.467, 20.938], [2.115, 5.71, 22.711], [5.614, 4.343, 21.235], [5.142, 4.596, 15.402], [3.824, 0.337, 18.604], [1.689, 8.528, 14.717], [5.612, 9.591, 21.237], [9.116, 4.341, 21.239], [9.052, 3.108, 16.792], [7.493, 4.477, 17.125], [7.19, 3.741, 13.339], [1.82, 2.734, 16.508], [0.66, 6.723, 16.93], [2.11, 2.899, 22.768], [2.082, 4.707, 19.168], [3.863, 3.226, 20.95], [7.308, 2.247, 15.979], [9.531, 6.53, 14.66], [3.793, 5.81, 18.643], [3.741, 9.453, 17.18], [9.111, 0.46, 22.705], [3.863, 8.474, 20.952], [0.362, 0.493, 20.753], [5.608, 4.382, 18.963], [5.66, 6.869, 18.372], [7.361, 5.753, 20.757], [9.299, 4.241, 11.488], [6.791, 1.97, 14.023], [9.113, 2.902, 22.765], [5.611, 5.712, 22.709], [5.577, 9.799, 19.147], [7.363, 1.756, 22.334], [0.309, 5.675, 18.641], [7.362, 8.474, 20.95], [2.111, 0.458, 22.703], [3.862, 1.752, 22.336], [8.826, 5.142, 13.459], [2.458, 7.269, 18.705], [2.347, 1.169, 15.159], [7.452, 9.557, 17.239], [5.699, 8.072, 15.516], [8.834, 2.264, 11.185], [6.42, 4.518, 11.654], [6.923, 2.745, 10.74], [0.041, 7.855, 13.594], [2.885, 8.754, 13.168], [0.381, 4.105, 17.163], [9.168, 8.604, 17.519], [0.638, 10.38, 15.238], [6.975, 10.083, 14.234], [0.379, 5.381, 15.544], [9.158, 4.521, 19.134], [0.123, 1.584, 16.465], [5.545, 8.241, 12.857], [5.656, 8.57, 17.37]]}, "structure_after_r2SCAN": {"cell_angstrom": [10.5, 10.5, 28.0], "elements": "O O O O O O Si O O O O Si O Si O O O O O O Si Si O O O Si O O Si Si O O Si O O O Si Si O O O Si O Si O Si O O O O O Si Si Si O O Si Si O Si O Si O Si O O O Si O O O Si O Hf Hf O O Hf O Hf Hf O O Hf O O Hf O O O O O Hf Hf Hf O O O O O O Hf O Hf O O O Hf O Hf O Hf Hf Hf O O Hf O O O O O O Hf O O O O O O O O Hf O O O Hf Hf O O Hf Hf O O O O Mg Mg O Mg Mg O Mg Mg O Mg O O O Mg", "tags": "0111001010010010101010111001010000101100101101000110011100100100110111011222112211222222211111112221222212221112211111212111122211211221212221111111111111111111", "positions_angstrom": [[5.513, 0.102, 5.544], [9.677, 0.977, 9.979], [4.216, 9.713, 14.036], [6.336, 7.211, 10.308], [1.048, 9.253, 6.308], [4.401, 6.578, 8.432], [4.312, 3.625, 9.646], [0.268, 1.223, 5.503], [3.073, 1.108, 12.734], [9.171, 1.807, 7.489], [7.974, 6.078, 5.375], [3.716, 0.788, 14.197], [6.774, 4.021, 6.353], [9.333, 6.546, 8.117], [8.368, 0.918, 12.723], [2.059, 8.61, 8.622], [8.002, 8.651, 12.01], [5.366, 3.629, 8.435], [9.428, 6.383, 9.735], [2.837, 3.448, 8.995], [5.115, 7.697, 9.358], [8.251, 4.642, 6.154], [4.64, 4.597, 10.828], [10.217, 6.228, 12.316], [2.151, 1.233, 18.002], [6.03, 10.327, 8.558], [4.247, 4.987, 6.39], [6.286, 0.184, 10.091], [10.263, 1.562, 8.642], [2.492, 8.945, 10.176], [8.074, 7.434, 7.562], [4.642, 2.486, 6.136], [9.298, 1.867, 5.869], [9.106, 3.44, 5.432], [9.701, 9.468, 13.87], [2.879, 0.58, 6.043], [5.883, 1.481, 10.957], [3.542, 4.633, 15.599], [4.71, 0.629, 8.018], [7.489, 8.835, 5.448], [4.909, 1.641, 14.878], [4.408, 0.924, 6.428], [1.82, 8.411, 11.532], [2.864, 1.376, 11.175], [7.22, 0.104, 7.505], [6.82, 7.517, 11.822], [5.75, 8.758, 8.321], [9.016, 5.047, 7.543], [2.831, 7.26, 6.487], [1.757, 2.534, 11.084], [2.577, 0.085, 10.306], [1.318, 0.357, 6.424], [1.547, 7.996, 7.214], [1.469, 3.568, 9.844], [2.154, 4.087, 14.948], [1.125, 5.039, 10.397], [7.268, 7.373, 6.129], [4.265, 6.544, 6.81], [5.644, 1.081, 12.463], [5.257, 3.793, 6.822], [1.049, 0.831, 7.96], [5.652, 8.83, 14.12], [5.643, 7.14, 6.168], [7.098, 10.354, 5.893], [4.323, 2.027, 10.48], [4.039, 8.428, 10.291], [0.276, 7.023, 7.497], [8.337, 9.823, 13.11], [7.244, 6.066, 12.381], [0.248, 3.106, 8.953], [8.124, 0.929, 5.231], [10.136, 5.473, 10.902], [0.296, 9.198, 16.802], [0.254, 1.166, 22.048], [0.254, 6.42, 22.046], [5.507, 2.319, 22.469], [9.444, 3.668, 14.8], [5.644, 2.932, 16.758], [9.008, 7.57, 22.471], [9.005, 9.006, 20.942], [0.166, 0.07, 18.287], [8.821, 1.26, 18.158], [1.999, 7.568, 22.472], [7.254, 6.422, 22.051], [7.254, -0.084, 20.461], [3.753, -0.084, 20.459], [2.004, 3.755, 20.949], [5.505, 7.57, 22.478], [9.005, 5.128, 22.419], [5.404, 1.132, 17.773], [3.566, 3.556, 16.958], [3.281, 6.054, 16.35], [7.223, 5.371, 18.423], [1.976, 7.876, 16.928], [7.23, -0.083, 18.284], [9.1, 9.318, 18.846], [7.258, 2.642, 20.654], [3.754, 5.168, 20.464], [0.257, 5.159, 20.466], [8.855, 6.463, 18.266], [0.256, 2.633, 20.657], [3.754, 6.418, 22.05], [5.501, -0.122, 22.416], [2.003, 9.003, 20.941], [1.919, 9.299, 18.785], [0.254, 7.883, 20.648], [2.007, 5.126, 22.42], [5.506, 3.759, 20.945], [5.043, 4.299, 15.185], [3.757, -0.106, 18.343], [1.646, 8.249, 14.668], [5.504, 9.007, 20.947], [9.008, 3.757, 20.948], [8.986, 2.835, 16.823], [7.32, 4.118, 16.854], [7.136, 3.574, 13.287], [1.758, 2.426, 16.464], [0.458, 6.502, 16.744], [2.002, 2.315, 22.477], [1.985, 4.101, 18.888], [3.755, 2.641, 20.66], [7.328, 1.851, 15.897], [9.368, 6.372, 14.658], [3.667, 5.284, 18.4], [3.702, 9.016, 16.923], [9.003, -0.124, 22.415], [3.755, 7.89, 20.662], [0.254, -0.091, 20.463], [5.492, 3.885, 18.72], [5.509, 6.405, 18.146], [7.253, 5.169, 20.467], [9.267, 4.159, 11.428], [6.856, 1.772, 13.935], [9.005, 2.318, 22.474], [5.502, 5.128, 22.419], [5.493, 9.291, 18.866], [7.255, 1.172, 22.044], [0.28, 5.335, 18.4], [7.253, 7.89, 20.66], [2.003, -0.127, 22.413], [3.753, 1.168, 22.045], [8.741, 4.973, 13.43], [2.165, 6.635, 18.586], [2.382, 0.896, 15.139], [7.373, 9.033, 16.966], [5.611, 7.746, 15.22], [8.801, 2.204, 11.132], [6.362, 4.418, 11.646], [6.887, 2.684, 10.715], [-0.03, 7.657, 13.636], [2.869, 8.415, 13.157], [0.334, 3.843, 16.95], [9.113, 8.032, 17.145], [0.637, 10.157, 15.093], [6.965, 9.859, 14.09], [0.325, 5.096, 15.37], [9.059, 3.955, 18.769], [0.057, 1.314, 16.342], [5.542, 8.118, 12.642], [5.55, 8.088, 17.098]]}, "notes_on_the_results": {"known_limit": "The melt's height was fixed by an assumed volume for each oxide, mostly near its crystal's, so the added thickness largely repeats that input, and says little about which volumes suit a glass. Also, the blank's own HfO₂ opens about two Si–O–Si bridges a cell, and leaves about four more oxygens on one Si, so a gain in bridges against the blank needn't mean that a layer makes any. "}, "run_times": ["melt and quench of 2 cells with the learned potential PET-MAD, 64 runs (160 atoms): 1,959 to 4,689 s each on 4 vCPUs (AMD EPYC, Intel Xeon).", "r²SCAN relaxation, 128 runs (160 atoms): 95 to 532 s each on 16 vCPUs (AMD EPYC, Intel Xeon).", "HSE06 single point, 4 runs (160 atoms): 400 to 609 s each on 16 vCPUs (AMD EPYC, Intel Xeon)."]}